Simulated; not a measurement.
{"formula": "C10H8F3NO", "space_group": "P-1", "property": "refractive index and optical absorption", "method": {"name": "r²SCAN+rVV10 by independent particles, moved to HSE06's gap, without excitons, local fields, phonons or spin–orbit coupling", "program": "dft", "known_error": "In our tests on three crystals of molecules or rare-gas atoms the refractive index was 6 to 9% too high, partly because their relaxed cells are denser than the measured ones."}, "notes": ["Local fields, which are strong in a molecule or a molecular ion, would lower the index most along its bonds, and can halve the birefringence, though they hardly changed a carbonate's.", "The onsets rest on HSE06's gap, which is too narrow in such crystals, and leave out excitons, which lower a real edge and so take back much of that error, or reverse it. In our two tests, that gap lay 0.3 and 0.4 eV above the measured edge of absorption.", "Coordinates of k are in the reciprocal axes of the conventional cell.", "The remaining notes are on the crystal's structure and ground state.", "In a crystal of molecules, the gap in r²SCAN+rVV10 was typically 35 to 45% narrower than by G₀W₀ in our tests."], "values": {"refractive_index_at_long_wavelengths": 1.72, "electronic_permittivity": 2.96, "refractive_index_at_589_nm": 1.77, "refractive_index_at_589_nm_by_polarisation": {"at 20° from b": 1.51, "at 43° from c": 1.83, "at 50° from c": 1.94}, "birefringence_at_long_wavelengths": 0.366, "birefringence_at_589_nm": 0.432, "abbe_number": 20, "onset_of_direct_absorption_at_1_per_μm_eV": 4.21, "onset_above_band_gap_eV": 0.18, "onset_of_direct_absorption_at_10_per_μm_eV": 4.27, "direct_absorption_at_589_nm_per_μm": 0, "efficiency_of_an_ideal_solar_cell_0.5_μm_thick_by_direct_absorption_percent": 0.0}, "structure": {"cell": {"a": 6.415, "b": 7.39, "c": 9.689, "alpha": 73.28, "beta": 77.42, "gamma": 82.39}, "sites": [["C", "2i", 0.0488, 0.2257, 0.4882], ["C", "2i", 0.0894, 0.8057, 0.2156], ["C", "2i", 0.1145, 0.6478, 0.7211], ["C", "2i", 0.1145, 0.1209, 0.7327], ["C", "2i", 0.156, 0.7004, 0.4613], ["C", "2i", 0.1867, 0.1343, 0.5839], ["C", "2i", 0.226, 0.7161, 0.313], ["C", "2i", 0.2697, 0.6087, 0.5865], ["C", "2i", 0.2711, 0.2214, 0.2502], ["C", "2i", 0.2804, 0.2845, 0.0819], ["H", "2i", 0.0764, 0.5184, 0.8072], ["H", "2i", 0.143, 0.8189, 0.0995], ["H", "2i", 0.1785, 0.7442, 0.7649], ["H", "2i", 0.2211, 0.0506, 0.8081], ["H", "2i", 0.3017, 0.4568, 0.598], ["H", "2i", 0.3438, 0.0743, 0.5459], ["H", "2i", 0.3855, 0.6602, 0.2728], ["H", "2i", 0.422, 0.669, 0.5719], ["O", "2i", 0.4355, 0.1488, 0.2941], ["N", "2i", 0.0835, 0.2603, 0.334], ["F", "2i", 0.1176, 0.232, 0.0387], ["F", "2i", 0.2787, 0.4751, 0.0316], ["F", "2i", 0.4611, 0.2114, 0.0143]], "relaxed_in": "r²SCAN+rVV10", "starting_structure": "a measured one from the Crystallography Open Database"}, "ground_state": {"method": "r²SCAN+rVV10", "program": "dft", "energy_above_hull_meV_per_atom": 288, "magnetic_order": "none"}, "notes_on_the_results": {"notes": ["Every transition is moved up by 0.76 eV, which makes the least direct gap 4.03 eV, as in HSE06. That is also its band gap.", "The transition across r²SCAN+rVV10's least direct gap, at the zone-boundary point k = (0.5, 0, 0), is forbidden or nearly so: its Kane energy 2|p|²/m is under 0.01 eV. The first transition at that point whose mean Kane energy is 1 eV or more lies 0.23 eV higher.", "Some polarisation reaches 1 per μm at 4.15 eV, and at 4.96 eV all of them do, a spread of 0.81 eV. The first polarisation lies at 33° from b and the last at 21° from b, 46° apart.", "Up to 11 eV, the mean ε₂, smoothed by 0.1 eV, has 5 peaks, of which the lowest in energy and the most prominent are 4.0 at 4.6 eV, 2.2 at 5.2 eV, 2.1 at 5.7 eV and 2.1 at 6.8 eV.", "The remaining notes are on the crystal's structure and ground state.", "Its volume ends 11% smaller than in the measured structure from which it began. The calculation leaves out thermal and zero-point expansion."]}, "run_times": {"this_property": ["HSE06 single point with band energies (46 atoms, 18 k-points, bands at 6 k-points): 45 s on 16 vCPUs (Intel Xeon).", "r²SCAN+rVV10 single point with independent-particle optics (46 atoms, 45 k-points, 187 bands, k·p interpolation between the k-points): 19 s on 16 vCPUs (AMD EPYC).", "r²SCAN+rVV10 single point with independent-particle optics (46 atoms, 45 k-points, 1 k-point for the optics, 64 empty bands): 30 s on 16 vCPUs (Intel Xeon).", "Together these used 25 vCPU-minutes."]}}